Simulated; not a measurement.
{"formula": "AgBiSe2", "space_group": "R-3m", "property": "phonon spectrum", "method": {"name": "harmonic phonons by finite displacements in r²SCAN", "program": "Our DFT code for the forces and phonopy 4.13 for the interpolation, with our own scripts for the force constants and sums", "known_error": "In our tests of r²SCAN, 11 of 136 crystals with a measured structure had an imaginary mode, and in 7 crystals whose lowest mode was at 20i to 73i cm⁻¹, VASP's lay within 9 cm⁻¹ of it."}, "notes": ["The force constants are from frozen waves at 8 distinct wavevectors, on a superlattice that is at least 16 Å across.", "The LO–TO splitting is from Born charges and ε∞ found by perturbation theory in our DFT code with r²SCAN.", "The optical frequencies at Γ are without the shift of the longitudinal modes.", "The zone's boundary is listed only where a wave doubles the cell.", "The dispersion's lines are in the reciprocal axes of the conventional cell, and run from Γ up to the wave that doubles the primitive cell. A point with * is interpolated, which is least sure for the lowest branches, and can make a real mode imaginary. At ζ = 0 the longitudinal modes have their shift for that direction.", "A negative frequency is an imaginary one.", "Wavevectors q are in the reciprocal axes of the conventional cell.", "The vibrations are calculated without spin–orbit coupling, which can shift them with such heavy atoms.", "The remaining notes are on the crystal's structure and ground state.", "A measured crystal that otherwise matches it is reported with a distortion to a lower symmetry, which the calculated one lacks.", "r²SCAN puts Cu's and Ag's filled d levels too high, so such a compound's gap is typically 0.6 to 1.1 eV too narrow, and can close.", "With spin–orbit coupling a gap in r²SCAN is usually too narrow, so it needn't be nearer the real one than the gap without."], "caution": "Some of these results are doubtful; see the notes after them.", "values": {"has_imaginary_modes": true, "most_imaginary_frequency_cm-1": -29, "most_imaginary_at": "q = (0, 0, 3/2)", "highest_frequency_cm-1": 169, "optical_frequencies_at_gamma_cm-1": [63, 63, 63, 70, 70, 123, 123, 139, 156], "highest_longitudinal_frequency_at_gamma_cm-1": 160, "frequencies_at_zone_boundary_cm-1": {"q = (0, 0, 3/2)": [-29, -29, 42, 42, 56, 56, 63, 72, 130, 130, 146, 169], "q = (1/2, 0, 1/2)": [33, 51, 51, 56, 58, 68, 76, 95, 132, 132, 137, 149], "q = (0, 1/2, 1)": [36, 41, 59, 61, 61, 85, 95, 107, 114, 116, 141, 152]}, "dispersion_cm-1": {"(ζ, 0, 0)": {"ζ = 0": [0, 0, 0, 63, 63, 67, 70, 123, 123, 139, 149, 156], "ζ = 3/8*": [28, 50, 50, 54, 58, 68, 88, 105, 109, 133, 142, 153], "ζ = 3/4": [30, 32, 46, 60, 75, 83, 84, 104, 119, 121, 140, 149], "ζ = 1*": [-17, -17, 42, 42, 51, 59, 59, 79, 129, 129, 147, 168], "ζ = 9/8*": [16, 30, 42, 51, 56, 60, 75, 98, 113, 129, 146, 162], "ζ = 3/2": [36, 41, 59, 61, 61, 85, 95, 107, 114, 116, 141, 152]}, "(ζ, ζ, 0)": {"ζ = 0": [0, 0, 0, 63, 63, 67, 70, 123, 123, 139, 149, 156], "ζ = 1/6*": [31, 43, 48, 58, 66, 78, 83, 108, 111, 125, 142, 153], "ζ = 1/4": [43, 49, 56, 58, 79, 94, 97, 105, 116, 124, 129, 146], "ζ = 1/3*": [40, 50, 54, 59, 65, 86, 88, 109, 112, 131, 135, 147], "ζ = 1/2": [36, 41, 59, 61, 61, 85, 95, 107, 114, 116, 141, 152]}, "(0, 0, ζ)": {"ζ = 0": [0, 0, 0, 63, 63, 70, 70, 87, 123, 123, 156, 160], "ζ = 3/8*": [6, 6, 21, 59, 59, 67, 67, 86, 125, 125, 153, 163], "ζ = 3/4*": [-1, -1, 40, 48, 48, 62, 62, 82, 128, 128, 149, 167], "ζ = 9/8*": [-22, -22, 42, 42, 55, 58, 58, 77, 130, 130, 147, 168], "ζ = 3/2": [-29, -29, 42, 42, 56, 56, 63, 72, 130, 130, 146, 169]}}, "density_of_states": {"bin_width_cm-1": 10, "percent_of_modes": [0, 1, 2, 6, 10, 16, 9, 7, 7, 5, 5, 6, 8, 6, 8, 4, 0], "percent_imaginary": 0.1}, "mean_frequency_cm-1": null, "zero_point_energy_meV_per_atom": null, "vibrational_entropy_J_per_K_mol_atoms": null, "isochoric_heat_capacity_J_per_K_mol_atoms": null}, "structure": {"cell": {"a": 4.171, "c": 19.801}, "sites": [["Ag", "3a", 0, 0, 0], ["Bi", "3b", 0, 0, 0.5], ["Se", "6c", 0, 0, 0.2538]], "relaxed_in": "r²SCAN", "starting_structure": "a measured one from the Crystallography Open Database"}, "ground_state": {"method": "r²SCAN", "program": "our DFT code", "energy_above_hull_meV_per_atom": 0, "magnetic_order": "none"}, "notes_on_the_results": {"notes": ["There are imaginary modes at 1 of the 8 wavevectors that were calculated. The lowest calculated mode is 29i cm⁻¹ at q = (0, 0, 3/2). It has 100% of its kinetic energy on Se, and moves the atoms mostly perpendicular to c. Se moves furthest. So the crystal would distort at 0 K, unless zero-point motion prevents it. Heat can make such a structure stable, which harmonic phonons can't show.", "The sums over the modes don't count as values, since they need every mode to be real. With every imaginary mode taken as a real one of the same size, the sums over the zone give a mean frequency of 87 cm⁻¹, a zero-point energy of 16.2 meV per atom, and at 298 K an entropy of 49.6 and a heat capacity of 24.5 J/(K·mol of atoms).", "The remaining notes are on the crystal's structure and ground state.", "The crystal's relaxation began in space group P-3m1 with 12 atoms in the primitive cell, and ended within 0.03 Å of the higher symmetry of space group R-3m.", "Learned potentials relaxed some other structures of this formula and put them higher, and DFT didn't calculate them, so one may still be lower."]}, "run_times": {"this_property": ["Our DFT code, r²SCAN single point (4 atoms, 864 k-points): 16 s on 4 vCPUs (AMD EPYC).", "Our DFT code, r²SCAN single point, 33 runs: from 15 s (4 atoms, 864 k-points) to 2.1 min (16 atoms, 216 k-points) on 16 vCPUs, summing to 26 min.", "Our DFT code, r²SCAN DFPT permittivity and Born charges with their ground state (4 atoms, 256 k-points, 1,372-point k-mesh for the density and further k-points of its own for the field's response): 2.6 min on 4 vCPUs (AMD EPYC).", "phonopy, phonon spectrum and thermal properties from given force constants (4 atoms): 2 s on 4 vCPUs (AMD EPYC).", "phonopy, phonon density of states from given force constants (4 atoms): 2 s on 4 vCPUs (AMD EPYC).", "phonopy, phonon dispersion from given force constants (4 atoms): 2 s on 4 vCPUs (AMD EPYC).", "Together these used 7.1 vCPU-hours."]}}